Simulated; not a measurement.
{"material": "VGe₂ on GaP(110)", "family": "metallic compounds on III–V and II–VI semiconductors", "design": {"semiconductor": "GaP", "face": "(110)", "contact": "VGe2"}, "name": "VGe₂ on GaP(110)", "semiconductor": "GaP", "semiconductor_face": "(110)", "contact": "VGe2", "contact_structure": "CrSi₂ type", "contact_space_group": "P6_222", "spin": "none, so any magnetic order is left out", "terminating_element": null, "segregated_element": null, "method": "Periodic cells of alternating semiconductor and contact, each with two interfaces and its own orientation of the contact, which takes the strain. The learned potential PET-MAD chose each cell's endings and arrangement. Our DFT code then relaxed all but the semiconductor's middle in r²SCAN (PAW, 480 eV). A barrier joins r²SCAN's Fermi level to the bulk's HSE06 band edges through the electrostatic potential in that middle, with spin–orbit coupling in the valence edge. It and the interface energy are means of the cell's two interfaces. The interface energy is against the bulk semiconductor and the strained contact, whose strain energy is the learned potential's, at the chemical potentials given, which are in the middle of any range that is left free, and against the pure element for any added atoms. That with no reservoir has each cell at the potentials that favour it least, of those that the two crystals allow. A relaxation has settled once its forces are under 0.12 eV/Å and the next step promises under 0.03 eV, or once they are under 0.35 eV/Å and two steps have gained under 0.03 eV.", "check_against_measurements": {"summary": "This method failed its comparison with measurements on such contacts. Against 47 published barriers of cleanly laid contacts on III–V crystals, nearly all pure metals and two on an antimony-covered face, it was 0.30 eV off (root mean square), and 0.19 eV too low on average. The difference between two contacts on one crystal was 0.22 eV off, which is worse than the 0.17 eV of predicting none, though the difference between two semiconductors under one metal did beat that. These compounds, the ordered alloys and interface energies are unchecked. So these values are this method's, and aren't known to be a real contact's.", "properties": {}}, "notes": ["with one cell, the barrier is that of the arrangement found, and another search could give a different one", "every interface is clean and at 0 K; the search lets the outer 3 to 4 Å of each crystal mix, which for a reactive metal can take up most or all of the contact, as that may be only 11 Å thick", "the search is short and can miss the lowest arrangement, and the barriers have no image lowering or band bending", "the k-mesh is shifted to leave out the zone's centre, so states at a band's very edge aren't sampled; a negative barrier means that the Fermi level lies in the band, and its size is rough", "VASP supplied the band edges' small steps from the k-mesh to the true extrema, and the spin–orbit shift"], "electron_barrier_eV": 1.15, "hole_barrier_eV": 1.08, "hse06_band_gap_eV": 2.23, "interface_energy_J_per_m2": 1.08, "interface_energy_with_no_reservoir_J_per_m2": 1.23, "values_are": "means over the cells", "cells_without_a_result": 0, "barrier_standard_error_eV": 0.14, "barrier_standard_error_is": "from the 0.14 eV by which such a contact's cells usually scatter", "chemical_potentials_against_the_elements_eV": {"Ga": -0.53, "P": -0.53, "V": -0.19, "Ge": -0.1}, "cells": [{"contact_face": "(10-10)", "contact_strains_percent": [1.7, -1.2], "area_angstrom2": 63.0, "formula": "Ga41Ge39P42V23", "electron_barrier_eV": 1.15, "hole_barrier_eV": 1.08, "interface_energy_J_per_m2": 1.08, "k_mesh": [4, 4, 1], "largest_force_eV_per_angstrom": 0.054, "relaxation_settled": true, "thickest_mixed_layer_angstrom": 0.7, "contact_atoms": 62, "contact_atoms_over_3.6_angstrom_from_the_semiconductors": 39, "structure_from_the_learned_potential": {"lattice_angstrom": [[3.854, 5.45, 0.0], [-7.707, 5.45, 0.0], [2.011, 0.405, 41.243]], "species": ["V", "V", "Ge", "Ge", "Ge", "Ge", "Ge", "V", "V", "V", "V", "Ge", "Ge", "P", "Ga", "P", "Ga", "V", "Ga", "P", "P", "Ga", "Ga", "P", "P", "Ga", "Ga", "Ga", "Ga", "P", "P", "P", "Ga", "P", "Ga", "P", "Ga", "P", "Ga", "P", "Ga", "P", "Ga", "P", "Ga", "P", "Ga", "P", "Ga", "P", "Ga", "P", "Ga", "P", "Ga", "P", "Ga", "P", "Ga", "P", "Ga", "P", "Ga", "P", "Ga", "P", "Ga", "P", "Ga", "P", "Ga", "P", "Ga", "P", "P", "P", "P", "Ga", "Ga", "Ga", "Ga", "Ga", "P", "Ga", "P", "P", "P", "Ga", "Ga", "Ga", "P", "P", "P", "Ga", "P", "P", "Ga", "Ge", "Ge", "Ge", "V", "V", "V", "V", "Ge", "Ge", "Ge", "Ge", "Ge", "V", "V", "Ge", "Ge", "Ge", "Ge", "Ge", "Ge", "V", "V", "V", "V", "Ge", "Ge", "Ge", "Ge", "Ge", "Ge", "V", "V", "Ge", "Ge", "Ge", "Ge", "Ge", "Ge", "V", "V", "V", "V", "Ge", "Ge", "Ge", "Ge", "Ge", "Ge"], "cartesian_positions_angstrom": [[0.078, 2.834, -15.664], [-3.668, 5.54, -15.621], [0.39, 5.293, -15.062], [-3.543, 8.023, -14.747], [-0.149, 8.502, -14.761], [0.06, 0.392, -14.714], [-1.774, 4.113, -14.148], [1.81, 6.988, -13.774], [-1.473, 6.564, -13.709], [2.29, 4.216, -13.6], [-2.1, 9.736, -13.516], [0.4, 2.436, -13.178], [-4.04, 5.979, -13.059], [0.491, 5.658, -12.409], [-5.264, 7.696, -11.757], [-3.819, 9.664, -11.729], [-2.033, 7.968, -11.666], [-1.751, 5.357, -11.686], [-1.899, 2.725, -11.486], [-3.976, 4.149, -11.463], [-5.818, 6.865, -9.645], [0.001, 5.407, -9.743], [-3.874, 10.928, -9.705], [-2.01, 6.814, -9.616], [1.903, 6.805, -9.571], [-3.978, 5.449, -9.507], [-5.781, 8.222, -7.715], [-1.89, 2.705, -7.668], [-1.922, 8.197, -7.65], [-3.839, 9.56, -7.756], [-0.002, 4.11, -7.747], [-3.833, 4.056, -7.654], [-3.868, 5.453, -5.758], [-1.93, 6.792, -5.774], [-7.694, 5.448, -5.784], [-5.78, 6.828, -5.801], [0.009, 5.442, -5.79], [-1.916, 1.348, -5.76], [-1.927, 8.175, -3.854], [-3.854, 4.088, -3.854], [-5.781, 8.175, -3.854], [-3.854, 9.538, -3.854], [-1.927, 2.725, -3.854], [0.0, 4.088, -3.854], [-3.854, 5.45, -1.927], [-1.927, 6.812, -1.927], [-7.708, 5.45, -1.927], [-5.781, 6.812, -1.927], [0.0, 5.45, -1.927], [-1.927, 1.362, -1.927], [-1.927, 8.175, 0.0], [-3.854, 4.088, 0.0], [-5.781, 8.175, 0.0], [-3.854, 9.538, 0.0], [-1.927, 2.725, 0.0], [0.0, 4.088, 0.0], [-3.854, 5.45, 1.927], [-1.927, 6.812, 1.927], [-7.708, 5.45, 1.927], [-5.781, 6.812, 1.927], [0.0, 5.45, 1.927], [-1.927, 1.362, 1.927], [-1.927, 8.175, 3.854], [-3.854, 4.088, 3.854], [-5.781, 8.175, 3.854], [-3.854, 9.538, 3.854], [-1.927, 2.725, 3.854], [0.0, 4.088, 3.854], [-3.853, 5.445, 5.786], [-1.929, 6.807, 5.769], [-7.716, 5.451, 5.783], [-5.782, 6.801, 5.777], [-0.002, 5.446, 5.773], [-1.934, 1.36, 5.777], [-0.002, 4.069, 7.688], [-3.866, 9.531, 7.714], [-3.858, 4.085, 7.729], [-1.939, 8.191, 7.67], [-1.927, 2.718, 7.703], [-5.785, 8.156, 7.699], [-0.037, 5.478, 9.569], [-3.852, 5.466, 9.659], [-1.941, 6.815, 9.567], [-3.848, 10.868, 9.668], [1.927, 6.759, 9.603], [-5.799, 6.806, 9.646], [-0.087, 4.18, 11.491], [-1.914, 8.138, 11.473], [-5.868, 8.252, 11.504], [-1.88, 2.641, 11.509], [-3.826, 4.04, 11.56], [-3.839, 9.471, 11.605], [1.055, 1.766, 13.482], [-0.972, 4.894, 13.591], [-1.518, 7.179, 13.587], [-1.22, 1.827, 13.683], [-3.374, 10.001, 13.88], [-3.806, 4.584, 13.889], [-5.403, 8.66, 14.891], [-3.305, 7.025, 15.281], [-5.788, 6.041, 15.377], [-2.032, 3.366, 15.418], [-1.336, 8.61, 15.432], [2.472, 5.682, 15.5], [0.131, 4.619, 15.932], [0.446, 7.044, 16.488], [-0.07, 2.078, 16.634], [-3.314, 9.698, 16.7], [-3.855, 4.886, 16.726], [2.088, 3.258, 17.465], [-1.692, 5.947, 17.468], [-1.354, 8.441, 18.07], [2.463, 5.758, 18.089], [-2.031, 3.376, 18.071], [-5.872, 6.165, 18.039], [-3.638, 7.332, 18.681], [0.206, 4.598, 18.727], [-3.956, 4.804, 19.487], [-0.096, 2.087, 19.474], [-3.312, 9.835, 19.481], [0.53, 7.095, 19.496], [-1.72, 5.954, 20.149], [-5.556, 8.671, 20.152], [-1.393, 8.451, 20.838], [2.468, 5.713, 20.826], [-5.875, 6.176, 20.83], [-2.037, 3.469, 20.835], [-3.637, 7.317, 21.52], [0.212, 4.592, 21.518], [-3.314, 9.807, 22.231], [0.53, 7.091, 22.193], [-3.959, 4.826, 22.238], [-0.094, 2.09, 22.18], [-5.541, 8.661, 22.89], [-1.732, 5.975, 22.899], [-5.885, 6.174, 23.571], [-2.044, 3.457, 23.564], [2.457, 5.719, 23.525], [-1.378, 8.473, 23.585], [-3.634, 7.312, 24.458], [0.192, 4.59, 24.295], [-3.27, 9.813, 25.034], [0.523, 7.14, 24.918], [-0.1, 2.06, 24.888], [-3.935, 4.782, 25.059]]}, "structure_relaxed_in_r2scan": {"lattice_angstrom": [[3.854, 5.45, 0.0], [-7.707, 5.45, 0.0], [1.971, 0.231, 41.32]], "species": ["V", "V", "Ge", "Ge", "Ge", "Ge", "Ge", "V", "V", "V", "V", "Ge", "Ge", "P", "Ga", "P", "Ga", "V", "Ga", "P", "P", "Ga", "Ga", "P", "P", "Ga", "Ga", "Ga", "Ga", "P", "P", "P", "Ga", "P", "Ga", "P", "Ga", "P", "Ga", "P", "Ga", "P", "Ga", "P", "Ga", "P", "Ga", "P", "Ga", "P", "Ga", "P", "Ga", "P", "Ga", "P", "Ga", "P", "Ga", "P", "Ga", "P", "Ga", "P", "Ga", "P", "Ga", "P", "Ga", "P", "Ga", "P", "Ga", "P", "P", "P", "P", "Ga", "Ga", "Ga", "Ga", "Ga", "P", "Ga", "P", "P", "P", "Ga", "Ga", "Ga", "P", "P", "P", "Ga", "P", "P", "Ga", "Ge", "Ge", "Ge", "V", "V", "V", "V", "Ge", "Ge", "Ge", "Ge", "Ge", "V", "V", "Ge", "Ge", "Ge", "Ge", "Ge", "Ge", "V", "V", "V", "V", "Ge", "Ge", "Ge", "Ge", "Ge", "Ge", "V", "V", "Ge", "Ge", "Ge", "Ge", "Ge", "Ge", "V", "V", "V", "V", "Ge", "Ge", "Ge", "Ge", "Ge", "Ge"], "cartesian_positions_angstrom": [[0.119, 2.986, -15.718], [-3.626, 5.67, -15.693], [0.398, 5.453, -15.122], [-3.566, 8.136, -14.812], [-0.145, 8.629, -14.852], [0.115, 0.559, -14.806], [-1.789, 4.271, -14.297], [1.858, 7.117, -13.773], [-1.475, 6.708, -13.771], [2.356, 4.437, -13.616], [-2.098, 9.802, -13.547], [0.39, 2.721, -13.211], [-4.018, 6.016, -13.108], [0.489, 5.773, -12.477], [-5.293, 7.735, -11.789], [-3.811, 9.644, -11.728], [-1.949, 8.01, -11.625], [-1.695, 5.31, -11.816], [-1.703, 2.806, -11.344], [-3.929, 4.182, -11.495], [-5.829, 6.882, -9.652], [-0.063, 5.344, -9.777], [-3.864, 10.906, -9.698], [-2.0, 6.806, -9.605], [1.885, 6.755, -9.572], [-3.97, 5.468, -9.537], [-5.788, 8.229, -7.719], [-1.903, 2.692, -7.683], [-1.924, 8.195, -7.665], [-3.839, 9.56, -7.738], [-0.017, 4.105, -7.729], [-3.838, 4.063, -7.667], [-3.862, 5.455, -5.77], [-1.928, 6.805, -5.773], [-7.702, 5.455, -5.789], [-5.779, 6.833, -5.803], [0.001, 5.445, -5.79], [-1.926, 1.357, -5.76], [-1.927, 8.175, -3.854], [-3.854, 4.088, -3.854], [-5.781, 8.175, -3.854], [-3.854, 9.538, -3.854], [-1.927, 2.725, -3.854], [0.0, 4.088, -3.854], [-3.854, 5.45, -1.927], [-1.927, 6.812, -1.927], [-7.708, 5.45, -1.927], [-5.781, 6.812, -1.927], [0.0, 5.45, -1.927], [-1.927, 1.362, -1.927], [-1.927, 8.175, 0.0], [-3.854, 4.088, 0.0], [-5.781, 8.175, 0.0], [-3.854, 9.538, 0.0], [-1.927, 2.725, 0.0], [0.0, 4.088, 0.0], [-3.854, 5.45, 1.927], [-1.927, 6.812, 1.927], [-7.708, 5.45, 1.927], [-5.781, 6.812, 1.927], [0.0, 5.45, 1.927], [-1.927, 1.362, 1.927], [-1.927, 8.175, 3.854], [-3.854, 4.088, 3.854], [-5.781, 8.175, 3.854], [-3.854, 9.538, 3.854], [-1.927, 2.725, 3.854], [0.0, 4.088, 3.854], [-3.851, 5.446, 5.791], [-1.924, 6.813, 5.77], [-7.715, 5.451, 5.788], [-5.779, 6.808, 5.779], [0.001, 5.446, 5.778], [-1.933, 1.368, 5.777], [0.002, 4.076, 7.694], [-3.861, 9.538, 7.718], [-3.851, 4.098, 7.735], [-1.932, 8.197, 7.676], [-1.926, 2.722, 7.708], [-5.781, 8.159, 7.711], [-0.028, 5.48, 9.578], [-3.845, 5.473, 9.674], [-1.929, 6.821, 9.568], [-3.842, 10.878, 9.67], [1.932, 6.768, 9.602], [-5.794, 6.813, 9.654], [-0.079, 4.196, 11.509], [-1.893, 8.152, 11.481], [-5.878, 8.259, 11.525], [-1.882, 2.663, 11.506], [-3.812, 4.067, 11.578], [-3.838, 9.465, 11.591], [1.044, 1.726, 13.471], [-0.941, 4.904, 13.624], [-1.553, 7.169, 13.586], [-1.212, 1.824, 13.676], [-3.447, 10.056, 13.84], [-3.767, 4.647, 13.921], [-5.375, 8.586, 14.931], [-3.294, 7.008, 15.352], [-5.788, 5.957, 15.372], [-2.045, 3.341, 15.43], [-1.309, 8.618, 15.421], [2.478, 5.665, 15.519], [0.128, 4.604, 15.93], [0.468, 7.027, 16.525], [-0.059, 2.056, 16.644], [-3.311, 9.653, 16.73], [-3.846, 4.884, 16.758], [2.081, 3.254, 17.497], [-1.668, 5.909, 17.508], [-1.346, 8.429, 18.086], [2.462, 5.746, 18.099], [-2.009, 3.334, 18.085], [-5.863, 6.128, 18.05], [-3.628, 7.313, 18.707], [0.215, 4.554, 18.749], [-3.923, 4.796, 19.487], [-0.084, 2.048, 19.481], [-3.315, 9.806, 19.482], [0.513, 7.058, 19.49], [-1.714, 5.932, 20.188], [-5.554, 8.653, 20.188], [-1.382, 8.438, 20.855], [2.475, 5.693, 20.853], [-5.874, 6.151, 20.844], [-2.037, 3.44, 20.858], [-3.627, 7.29, 21.55], [0.222, 4.56, 21.537], [-3.315, 9.795, 22.248], [0.518, 7.071, 22.211], [-3.948, 4.794, 22.263], [-0.08, 2.062, 22.21], [-5.53, 8.623, 22.909], [-1.738, 5.951, 22.923], [-5.865, 6.136, 23.609], [-2.038, 3.432, 23.612], [2.459, 5.693, 23.548], [-1.395, 8.446, 23.603], [-3.63, 7.287, 24.51], [0.208, 4.561, 24.281], [-3.267, 9.814, 25.065], [0.515, 7.111, 24.94], [-0.093, 2.021, 24.938], [-3.971, 4.744, 25.089]]}}], "notes_on_the_results": {"notes": ["the search could add or remove atoms at the chemical potentials given, as if from a reservoir, and the interface energy includes what that gained; had the two crystals been their only source, with pure elements left over, the same cells would give 1.23 J/m², or less if those elements reacted in turn"]}, "run_times": ["structure search with the learned potential PET-MAD (145 atoms): 911 s on 16 vCPUs (AMD EPYC).", "r²SCAN relaxation in our DFT code (145 atoms): 343 s on 16 vCPUs (AMD EPYC).", "r²SCAN single point in our DFT code (145 atoms): 747 s on 16 vCPUs (AMD EPYC)."]}